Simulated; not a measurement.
{"formula": "Ba4Mn3O10", "space_group": "Cmce", "property": "barrier to an ion's migration", "of": {"ion": "Ba", "charge": 2, "mechanism": "vacancy", "path": "the easiest that leads in all three directions"}, "method": {"name": "r²SCAN+U (U = 1.7 eV on Mn) in a supercell, on paths from nudged elastic bands in the learned potential PET-OMat", "program": "The DFT code, with UPET 0.3.1 and ASE 3.30 for the paths", "known_error": ""}, "notes": ["The barrier is the least energy, above the lowest form of one isolated vacancy, at which the hops that were found join into one network in three directions. The energy to make the vacancy, its binding to other defects, and zero-point motion are left out.", "The supercell has 102 atoms and repeats every 10.8 Å, with the crystal's lattice held. The vacancy is made by removing Ba²⁺, against a uniform background charge, so no polaron goes with it.", "The potential's own figures and the size corrections come from structures that the learned potential PET-OMat relaxed and DFT didn't. The potential was trained on PBE, and has no notion of charge.", "Each energy has its own size correction, for the strain between the defect and its periodic copies, which the potential finds in a cell of 306 atoms. By a sum over point charges, the charge's interaction with its copies makes the barrier too high by about 0.4 eV divided by the static permittivity, which wasn't calculated.", "The limiting hop is that of DFT's path, and needn't be the one that sets the potential's own barrier.", "An element's sites are numbered in the order in which the structure lists them.", "The search follows a limited number of forms and hops, and can miss a lower path.", "Fixed settings of the search for hops, unless a run says otherwise: BFGS relaxes the defect's forms to 0.015 eV/Å or for 150 steps, whichever comes first. Each hop is first relaxed halfway along, in up to 5 of the roomiest ways past the atoms in between. Only hops that may bear on a barrier, and a few more, get a band, by one of those ways. Another way gets one only if its middle lies below that band's top, so a lower way can be missed. A band starts with 5 to 9 images between its ends, and has springs of 1 eV/Å² and the improved tangent. FIRE moves it to 0.3 eV/Å or for 25 steps, and then, with its top image climbing and looser limits for the others, to 0.04 eV/Å or for 80 steps. A band that passes a resting place is split there. A top image that hasn't settled is then moved on its own, by BFGS. A hop is given up if its ends relax to other places, if over 0.12 eV/Å is left on its top image, or if an atom jumps over 2.2 Å between images. In a larger cell BFGS relaxes each form and saddle to 0.01 eV/Å or for 110 steps, with a saddle kept from moving along its unstable mode, or along its band if none is found. It counts as lost there if its fastest atom's distance to one of its 4 nearest neighbours changes by over 0.3 Å. Any band still running 120 minutes into the search is stopped, and so is any relaxation at 180 minutes.", "Fixed settings of the denser bands in PET-OMat: up to 12 hops that still have no saddle, and may decide the easiest path or the barrier that was asked for, get such bands from two starts, and keep the lower. Those have 7 to 35 images between their ends, whatever number the run has set, and springs of 5 eV/Å². FIRE moves them whole for up to 250 steps, and only then do their top images climb, by BFGS. They are given up 220 minutes into the search, and in this potential the search's other two limits on time are 180 minutes longer than usual.", "Fixed settings of DFT's correction of a hop: it takes up to 10 quasi-Newton steps, which start from the potential's force constants and move no atom over 0.2 Å. They end once the next is predicted to change the energy by under 0.02 eV, or 0.06 after the last that is allowed, and that change is added. A saddle whose first forces reach 0.15 eV/Å (rms) is also tested by a step off it, if any step is left.", "The remaining notes are on the crystal's structure and ground state.", "In our tests on oxides, the gap in r²SCAN with a U missed measured ones by 0.5 eV on average, and was about as often too wide as too narrow.", "r²SCAN+U can choose the wrong magnetic order, or give one to a crystal that really has none."], "caution": "Some of these results are doubtful; see the notes after them.", "values": {"barrier_in_all_three_directions_eV": 2.53, "hops_calculated_in_DFT": [{"between": "Ba1 and Ba1", "length_Å": 3.98, "direction": "in the ac plane", "saddle_above_the_lowest_form_eV": 1.99}, {"between": "Ba1 and Ba2", "length_Å": 3.94, "saddle_above_the_lowest_form_eV": 2.07}, {"between": "Ba2 and Ba2", "length_Å": 4.02, "saddle_above_the_lowest_form_eV": 2.48}, {"between": "Ba1 and Ba1", "length_Å": 3.75, "direction": "in the bc plane", "saddle_above_the_lowest_form_eV": 2.53}], "neighbours_of_the_moving_ion": {"at_the_limiting_saddle": "4 O at 2.43 Å and 2 Mn at 3.06 Å", "nearest_other_atom_there": "O at 3.51 Å", "nearest_O_there_had_they_not_moved": "2.15 Å", "nearest_O_when_it_is_on_its_lattice_site": "10 at 2.63 to 2.92 Å"}, "size_correction_in_the_barrier_eV": -0.01, "by_the_learned_potential_alone": {"barrier_in_all_three_directions_eV": 2.61, "energies_along_the_limiting_hop_without_size_correction_eV": [0.0, 0.3, 1.16, 2.14, 2.57, 2.07, 1.1, 0.31, 0.03], "limiting_hop_bows_by_Å": 0.0}}, "structure": {"cell": {"a": 5.692, "b": 13.131, "c": 12.782}, "sites": [["Ba", "8f", 0, 0.0385, 0.3587], ["Ba", "8f", 0, 0.2442, 0.111], ["Mn", "4a", 0, 0, 0], ["Mn", "8f", 0, 0.1239, 0.8472], ["O", "8e", 0.25, 0.383, 0.25], ["O", "8f", 0, 0.0331, 0.1447], ["O", "8f", 0, 0.2384, 0.3535], ["O", "16g", 0.2193, 0.1027, 0.9619]], "relaxed_in": "r²SCAN+U (U = 1.7 eV on Mn)", "starting_structure": "a calculated one from the Materials Project"}, "ground_state": {"method": "r²SCAN+U", "program": "dft", "energy_above_hull_meV_per_atom": 0, "magnetic_order": "antiferromagnetic"}, "notes_on_the_results": {"notes": ["As the potential relaxes it, without DFT, the vacancy is lowest at Ba1. It is 0.19 eV higher at Ba2.", "The supercell's net moment is 0.0 μB with the vacancy at rest, and 0.0 at the saddle. Each was started from one pattern of spins, and other states of the spins or orbitals, which weren't searched, could shift the barrier.", "On the potential's vacancy and saddle, r²SCAN+U found forces of 0.14 eV/Å (rms). Relaxing them in r²SCAN+U moved atoms by up to 0.06 Å. That took 1 step for the vacancy and 1 step for the saddle.", "Of 12 candidate hops, the potential has a finished band for 6. The search dropped 4 of the 12 beforehand, for lying over about 5 eV halfway or for sliding to another resting place. With no correction for the cell's size, it has the limiting hop's top at 2.57 eV. The lowest hops that this calculation left to the potential are one from Ba1 to Ba2, of 4.16 Å in the bc plane, with its top at 2.42 eV; one from Ba2 to Ba2, of 4.55 Å along ⟨201⟩, at 3.43 eV. Those with no finished band include one from Ba1 to Ba2, of 3.88 Å in the bc plane, whose roughly relaxed middle lies at 3.57 eV.", "The easiest path, which crosses the crystal along a, takes 1.99 eV, by a calculation that rests partly on structures which only the potential relaxed.", "To the potential this lattice is squeezed, with a mean pressure of 4.7 GPa, which can shift its own values. PET-OMat learned the oxides and fluorides of Mn with a Hubbard U. PET-OMat takes no spins as input, and learned mostly from parallel ones.", "In the supercell the potential has 2.02 eV for the saddle that limits its own easiest path, and on the same structures, with no atom moved, a second potential, MACE-MPA-0, has 2.03 eV.", "The remaining notes are on the crystal's structure and ground state.", "In rougher runs, whose k-points may differ, another magnetic order lies only 2.0 meV per Mn above the one that is given, and has a gap in r²SCAN+U that is about 0.3 eV narrower."]}, "run_times": {"this_property": ["The learned potential PET-OMat, relaxations and nudged elastic bands for a vacancy's hops, then single points of the smaller cell in MACE-MPA-0 (101 atoms, at least 6 paths, minima and saddles relaxed again with 305 atoms): 6.7 min on 16 vCPUs (AMD EPYC).", "The learned potential PET-OMat, finite-difference Hessian to precondition DFT's steps, 5 runs (101 atoms): 60 s to 1.7 min each on 4 vCPUs (AMD EPYC), summing to 7.1 min.", "r²SCAN+U single point, 13 runs (101 atoms, 1 k-point, spin-polarised, charged cell): 22 to 31 s each on 16 vCPUs (AMD EPYC), summing to 5.8 min.", "Together these used 3.8 vCPU-hours."]}}